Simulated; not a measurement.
{"formula": "AcBr3", "space_group": "P6_3/m", "property": "lattice thermal conductivity", "of": {"temperature_K": 600}, "method": {"name": "the phonons' Boltzmann equation with three-phonon, four-phonon and isotope scattering, and wave-like tunnelling between branches, on forces from r²SCAN+rVV10", "program": "The DFT code, phono3py 4.13 and FourPhonon 1.3, with our own scripts for the force constants", "known_error": "In our test of r²SCAN near 300 K on 7 crystals with such strongly damped phonons, it was typically a factor of 1.4 from the measured value, and mostly too low."}, "notes": ["The conductivity is a mean over directions, for the perfect lattice as it is at 0 K, whether or not that survives to this temperature.", "The force constants were fitted to the forces in 108 randomly displaced supercells, with Born charges found by perturbation theory with r²SCAN.", "The strongest bonds set the cubic forces' share, which says little of a loosely held atom.", "The carriers' medians are weighted by the heat that each mode carries, and that of the free path needn't be the product of the other two. These medians follow whichever modes still carry the heat, so more scattering can raise them.", "Branches are counted from the lowest at each wavevector.", "The phonons' mesh has 1,377 wavevectors, and a listed mode's share of the heat is that of all its equivalent wavevectors together. The modes nearest Γ also stand for the longer waves that the mesh misses, so their shares, and those of the lowest frequencies, depend on the mesh.", "Tunnelling between branches is in the conductivity, and is left out of the shares of the heat and of the medians.", "Ac is taken as one isotope, and the defects that radioactive decay leaves in a real crystal, which lower its conductivity, are left out.", "Wavevectors q are in the reciprocal axes of the conventional cell.", "The vibrations are calculated without spin–orbit coupling, which can shift them with such heavy atoms.", "The remaining notes are on the crystal's structure and ground state.", "The gap of a halide in r²SCAN+rVV10 is typically 25 to 35% too narrow, by our tests.", "With spin–orbit coupling a gap in r²SCAN+rVV10 is usually too narrow, so it needn't be nearer the real one than the gap without."], "caution": "Some of these results are doubtful; see the notes after them.", "structure": {"cell": {"a": 8.08, "c": 4.707}, "sites": [["Ac", "2c", "1/3", "2/3", 0.25], ["Br", "6h", 0.3826, 0.0857, 0.25]], "relaxed_in": "r²SCAN+rVV10", "starting_structure": "a measured one from the Crystallography Open Database"}, "values": {"conductivity_W_per_m_K": 0.87, "conductivity_by_axis_W_per_m_K": {"a": 0.71, "b": 0.71, "c": 1.2}, "isotopically_pure_conductivity_W_per_m_K": 0.87, "conductivity_in_100_nm_grains_W_per_m_K": 0.75, "conductivity_by_axis_within_one_100_nm_grain_W_per_m_K": {"a": 0.6, "b": 0.6, "c": 1.1}, "frequency_below_which_heat_is_carried_in_100_nm_grains_cm-1": {"50%": 38, "90%": 105}, "percent_of_heat_by_the_lowest_three_branches_in_100_nm_grains": 73, "lattice_thermal_diffusivity_mm2_per_s": 0.7, "isochoric_heat_capacity_MJ_per_m3_K": 1.24, "heat_carriers": {"median_free_path_nm": 8.6, "median_speed_km_per_s": 1.5, "median_lifetime_ps": 4.7, "percent_of_heat_capacity_that_carries_half_the_heat": 2.0}, "frequency_below_which_heat_is_carried_cm-1": {"50%": 32, "90%": 100}, "percent_of_heat_by_frequency_cm-1": {"0 to 20": 25, "20 to 40": 35, "40 to 60": 19, "60 to 80": 5, "80 to 100": 6, "100 to 120": 6, "over 120": 4}, "percent_of_heat_by_branch": {"1": 24, "2": 22, "3": 30, "4": 3, "5": 3, "6": 2, "7 to 24": 16}, "modes_that_carry_the_most_heat": [{"branch": 3, "at": "q = (1/9, 0, 1/17)", "equivalent_wavevectors": 12, "frequency_cm-1": 21, "speed_km_per_s": 3.1, "lifetime_ps": 14, "percent_of_heat": 4.1}, {"branch": 3, "at": "q = (1/9, 0, 0)", "equivalent_wavevectors": 6, "frequency_cm-1": 14, "speed_km_per_s": 2.6, "lifetime_ps": 29, "percent_of_heat": 3.7}, {"branch": 1, "at": "q = (1/9, 0, 0)", "equivalent_wavevectors": 6, "frequency_cm-1": 8, "speed_km_per_s": 1.4, "lifetime_ps": 80, "percent_of_heat": 2.8}, {"branch": 1, "at": "q = (1/9, 0, 1/17)", "equivalent_wavevectors": 12, "frequency_cm-1": 10, "speed_km_per_s": 1.5, "lifetime_ps": 40, "percent_of_heat": 2.6}, {"branch": 3, "at": "q = (0, 0, 1/17)", "equivalent_wavevectors": 2, "frequency_cm-1": 13, "speed_km_per_s": 3.1, "lifetime_ps": 51, "percent_of_heat": 2.5}, {"branch": 2, "at": "q = (1/9, 0, 1/17)", "equivalent_wavevectors": 12, "frequency_cm-1": 11, "speed_km_per_s": 1.7, "lifetime_ps": 24, "percent_of_heat": 2.1}, {"branch": 2, "at": "q = (1/9, 0, 0)", "equivalent_wavevectors": 6, "frequency_cm-1": 11, "speed_km_per_s": 2.0, "lifetime_ps": 26, "percent_of_heat": 1.9}, {"branch": 3, "at": "q = (1/9, 0, 2/17)", "equivalent_wavevectors": 12, "frequency_cm-1": 31, "speed_km_per_s": 3.0, "lifetime_ps": 8.0, "percent_of_heat": 1.7}], "heat_capacity_weighted_anharmonic_linewidth_percent_of_frequency": 4.2, "cubic_forces_at_classical_thermal_displacements_percent_of_harmonic": 26, "four_phonon_percent_of_heat_carrying_phonons_scattering": 10, "tunnelling_percent_of_conductivity": 18}, "ground_state": {"method": "r²SCAN+rVV10", "program": "dft", "energy_above_hull_meV_per_atom": 0, "magnetic_order": "none"}, "notes_on_the_results": {"notes": ["The conductivity would be 11% higher without four-phonon scattering, and unchanged in the relaxation-time approximation.", "Our own correction for the longest sound waves, which phono3py's mesh samples poorly, gives 7% of the conductivity.", "The grains' walls are taken to scatter every phonon. The conductivity in grains includes 0.15 W/(m K) of tunnelling, which was calculated again with the walls' scattering added to the modes' widths. The values by axis within one grain include tunnelling.", "Tunnelling isn't calculated again for the mean values without four-phonon scattering and with one isotope of each element, but is held at 0.15 W/(m K).", "By the fitted force constants, the lowest optical mode at Γ is 59 cm⁻¹, moving the atoms mostly along c, with 87% of its kinetic energy on Ac and 13% on Br; and the lowest mode of the waves that double the cell, at M, is 22 cm⁻¹, moving the atoms mostly perpendicular to c, with 52% of its kinetic energy on Ac and 48% on Br. Under 40 cm⁻¹ the fit can be off by tens of cm⁻¹, and can hide a weak instability. A mode can be low because its atoms are heavy, so these shares needn't show which atom is held most loosely.", "At 600 K its phonons are strongly damped. Heat then also shifts their frequencies, which is left out, and can change the value by a third or more.", "A separate calculation of its harmonic spectrum, by frozen waves, found no imaginary mode at its own wavevectors.", "The remaining notes are on the crystal's structure and ground state.", "Only estimates put some other structures of this formula higher, so one may still be lower. They rest partly on a stored DFT result in the DFT code's r²SCAN+D4, shifted by a fit to the scale of the DFT code's r²SCAN+rVV10, and partly on a structure that a learned potential relaxed, and DFT didn't."]}, "run_times": {"this_property": ["Drawing of randomly displaced supercells: 1 s on 4 vCPUs (Intel Xeon).", "r²SCAN+rVV10 single point, 40 runs: from 34 s (24 atoms, 12 k-points) to 62 s (40 atoms, 2×2×2 k-mesh) on 16 vCPUs (AMD EPYC), summing to 32 min.", "r²SCAN+rVV10 single point, 72 runs: from 75 s (24 atoms, 4 k-points) to 4.5 min (40 atoms, 2 k-points) on 4 vCPUs, summing to 2.7 h.", "r²SCAN DFPT permittivity and Born charges with their ground state (8 atoms, 45 k-points, 96-point k-mesh for the field's response in a reduced basis, 640-point k-mesh for the sum of the electric susceptibility): 3.0 min on 4 vCPUs (AMD EPYC).", "phono3py and FourPhonon, phonon Boltzmann transport with three-phonon scattering and randomly sampled four-phonon processes, after a fit of force constants to given forces (8 atoms, 1,377 three-phonon q-points): 4.8 min on 16 vCPUs (AMD EPYC).", "Together these used 21 vCPU-hours."]}}